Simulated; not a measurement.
{"formula": "CsF", "space_group": "Fm-3m", "property": "an error bar on a formation energy", "method": {"name": "BEEF-vdW's ensemble, starting from the crystal as relaxed in r²SCAN", "program": "VASP 6.6.1", "settings": {"compare": "elements"}, "run_in": "BEEF-vdW", "as_run": ["Energies in BEEF-vdW, by VASP. Each spread is one standard deviation over its ensemble of functionals, with the structures and densities held.", "The crystal was relaxed again in BEEF-vdW, and its volume grew by 10.0%."], "by_quantity": ["formation energy: BEEF-vdW, with its ensemble's spread"], "in_general": "The crystal, its elements and competing phases are relaxed in BEEF-vdW, a trained functional with an ensemble of variants (Wellendorff et al., 2012). Of our 124 nonmagnetic compounds, 65% had a measured enthalpy within one spread. BEEF-vdW's formation enthalpies were 0.18 eV per atom too shallow for insulators, 0.12 for carbides, nitrides and borides, and about right for intermetallics. The spread misses errors that all variants share, as in NiO. VASP gives the energies, their parts, forces and stresses, and ASE makes the ensemble's members from the parts. Our own scripts step the structures to their minima, take differences between phases, and work out the members' spread and shares."}, "notes": ["Energies in BEEF-vdW, by VASP. Each spread is one standard deviation over its ensemble of functionals, with the structures and densities held.", "It wasn't set against any competing phase."], "caution": "Some of these results are doubtful; see the notes after them.", "structure": {"cell": {"a": 6.012}, "sites": [["Cs", "4a", 0, 0, 0], ["F", "4b", 0.5, 0.5, 0.5]], "relaxed_in": "r²SCAN", "starting_structure": "a measured one from the Crystallography Open Database"}, "values": {"formation_energy_in_BEEF-vdW_in_eV_per_atom": "-2.793 (relaxed again to a volume 10% larger than its ground state's)", "spread_of_the_formation_energy_over_BEEF-vdW's_ensemble_in_eV_per_atom": "0.219 (relaxed again to a volume 10% larger than its ground state's)"}, "notes_on_the_results": {"notes": ["The crystal was relaxed again in BEEF-vdW, and its volume grew by 10.0%.", "Formation energy: −2.793 eV per atom, with a spread of 0.219, from bcc Cs (space group Im-3m) and F₂ molecules.", "In BEEF-vdW the crystal relaxed again to a volume 10% larger than its ground state's. So a difference from a value for the ground state's structure may be partly the structure's."], "on_the_method": {"uncertainty_of_the_calculation": {"formation energy": "0.22 eV per atom"}}}, "run_times": {"this_calculation": ["VASP, BEEF-vdW single point, 2 runs (2 atoms): 11 s (5×5×5 k-mesh, light settings) and 16 s (7×7×7 k-mesh) on 16 vCPUs (AMD EPYC).", "The learned potential PET-OMat, finite-difference Hessian to precondition DFT's relaxation (2 atoms): 9 s on 4 vCPUs (AMD EPYC).", "VASP, BEEF-vdW relaxation (2 atoms, 5×5×5 k-mesh, 4 steps): 78 s on 16 vCPUs (AMD EPYC).", "VASP, BEEF-vdW single point with its error ensemble, 3 runs: from 15 s (1 atom, 10×10×10 k-mesh) to 3.0 min (2 atoms, 1 k-point) on 16 vCPUs, summing to 3.5 min.", "Together these used 84 vCPU-minutes."]}}